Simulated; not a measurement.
{"formula": "InSb", "space_group": "F-43m", "property": "relaxed structure and ground state", "method": {"name": "r²SCAN", "program": "ABINIT 10.8.3", "in_general": "The crystal is relaxed with density functional theory in ABINIT, a plane-wave PAW code, using r²SCAN, a meta-GGA functional, with spin. DFT starts from a learned potential's guess (PET-MAD or PET-OMat) where that lies near the starting structure, and from the starting structure too where the guess goes far. A few collinear magnetic orders are tried wherever a moment survives, and the relaxation keeps the starting symmetry unless such an order lowers it. All this is at 0 K, for perfectly ordered crystals, without zero-point energy, spin–orbit coupling, a Hubbard U or long-range dispersion forces. ABINIT's PAW files are the JTH set, which was made with PBE."}, "structure": {"cell": {"a": 6.555}, "sites": [["In", "4a", 0, 0, 0], ["Sb", "4c", 0.25, 0.25, 0.25]], "relaxed_in": "r²SCAN", "starting_structure": "a measured one from the Crystallography Open Database", "before_relaxation": {"space_group": "F-43m", "cell": {"a": 6.487}, "sites": [["In", "4a", 0, 0, 0], ["Sb", "4c", 0.25, 0.25, 0.25]]}}, "values": {"volume_Å3_per_atom": 35.21, "density_g_per_cm3": 5.58, "formation_energy_eV_per_atom": -0.251, "band_gap_eV": 0.0, "magnetic_order": "none"}, "measured": ["Measured at an unlisted temperature: a = 6.478 Å (Wyckoff, Crystal Structures, volume 1, 1963; COD 9008853). The relaxed volume is 3.6% larger.", "The calculation began from the structure of COD 1538815 (Kolm et al., Physical Review 108, 965, 1957)."], "notes_on_the_results": {"notes": ["Relaxed InSb: space group F-43m, 2 atoms in the primitive cell, 35.21 Å³ per atom, 5.58 g/cm³", "Neighbours: In has 4 Sb at 2.84 Å [tetrahedron]. Sb has 4 In at 2.84 Å [tetrahedron].", "Formation energy: −0.251 eV per atom, from fcc In (space group Fm-3m) and rhombohedral Sb (space group R-3m).", "Magnetism: no moments survive from a start with parallel spins.", "Band gap (r²SCAN): none, or under 0.05 eV, as the valence and conduction bands touch or nearly do. They are at most 0.01 eV apart, and the search goes no further. The density of states at the Fermi level, averaged over about 0.1 eV, is under 0.02 per eV per atom."]}, "run_times": {"this_calculation": ["ABINIT, r²SCAN single point (2 atoms, 4×4×4 k-mesh, spin-polarised, light settings): 40 s on 16 vCPUs (AMD EPYC).", "The learned potential PET-OMat, finite-difference Hessian to precondition DFT's relaxation, 3 runs (2 atoms): 7 to 8 s each on 4 vCPUs (AMD EPYC), summing to 23 s.", "ABINIT, r²SCAN relaxation, 3 runs (2 atoms, 3 steps): from 2.4 min (9×9×9 k-mesh) to 2.7 min (12×12×12 k-mesh) on 16 vCPUs (AMD EPYC), summing to 7.5 min.", "ABINIT, r²SCAN single point with band energies (2 atoms, 9×9×9 k-mesh, bands at 256 k-points): 69 s on 16 vCPUs (AMD EPYC).", "Together these used 2.5 vCPU-hours."]}}